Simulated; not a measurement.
{"formula": "CaAlF5", "space_group": "P2_1/c", "property": "dielectric response", "method": {"name": "r²SCAN perturbation theory, at 0 K", "program": "dft", "known_error": "In our tests against measurements, in r²SCAN, electronic permittivities of main-group and closed-shell compounds were typically 4% too high (65 crystals), and static ones under 20 were 4% off (85, mostly measured at room temperature)."}, "notes": ["The indices and the reflectance, at normal incidence, hold well below the gap and above the vibrations, and the polarisability is by Clausius and Mossotti's relation. A single permittivity is a mean over directions, and the single index and the reflectance follow from the mean electronic permittivity. The principal indices are listed lowest first, and the birefringence is their spread.", "Tensors have x along a and y in the plane of a and b, and a Born tensor is that of the atom at its site's listed position, with a row for each direction of the field. An element's sites are numbered in the structure's order.", "The listed frequencies are harmonic, at Γ and transverse, with each degenerate set given once. Stability away from Γ wasn't calculated.", "The remaining notes are on the crystal's structure and ground state.", "The gap of a halide in r²SCAN is typically 25 to 35% too narrow, by our tests."], "values": {"static_permittivity": 5.99, "electronic_permittivity": 1.97, "ionic_permittivity": 4.02, "refractive_index": 1.4, "principal_refractive_indices": [1.402, 1.402, 1.408], "birefringence": 0.006, "reflectance_below_the_gap": 0.028, "electronic_polarisability_Å3_per_formula_unit": 5.26, "static_permittivity_tensor": [[5.2, 0, -0.4], [0, 6.52, 0], [-0.4, 0, 6.26]], "electronic_permittivity_tensor": [[1.97, 0, 0], [0, 1.96, 0], [0, 0, 1.98]], "born_charges_e": [{"site": "Ca", "mean": 2.34, "tensor": [[2.36, -0.02, 0], [-0.07, 2.3, -0.02], [0, 0, 2.36]]}, {"site": "Al", "mean": 2.93, "tensor": [[2.91, -0.05, -0.01], [0, 2.95, 0.03], [-0.01, 0.09, 2.93]]}, {"site": "F1", "mean": -1.07, "tensor": [[-1.04, -0.31, 0.08], [-0.32, -1.09, -0.06], [0.09, -0.06, -1.07]]}, {"site": "F2", "mean": -1.07, "tensor": [[-0.95, -0.3, 0], [-0.3, -1.13, -0.17], [0, -0.16, -1.14]]}, {"site": "F3", "mean": -1.03, "tensor": [[-1.26, -0.38, -0.18], [-0.38, -1.04, -0.13], [-0.17, -0.13, -0.8]]}, {"site": "F4", "mean": -1.06, "tensor": [[-0.86, -0.11, 0.25], [-0.11, -0.85, -0.02], [0.25, -0.02, -1.48]]}, {"site": "F5", "mean": -1.03, "tensor": [[-1.15, -0.37, -0.15], [-0.36, -1.15, -0.14], [-0.16, -0.15, -0.81]]}], "infrared_active_frequencies_cm-1": [60, 89, 115, 126, 138, 159, 166, 180, 182, 209, 214, 233, 237, 246, 253, 265, 271, 275, 313, 322, 334, 337, 357, 363, 373, 375, 411, 413, 417, 429, 438, 531, 532, 553, 588, 649, 660, 663, 668], "permittivity_that_each_adds": [0.45, 0.01, 0.0, 0.03, 0.0, 0.0, 0.35, 0.11, 0.0, 0.27, 0.26, 0.12, 0.03, 0.19, 0.39, 0.03, 0.04, 0.28, 0.0, 0.0, 0.09, 0.73, 0.0, 0.0, 0.01, 0.0, 0.04, 0.01, 0.0, 0.02, 0.01, 0.08, 0.01, 0.08, 0.0, 0.2, 0.03, 0.13, 0.0], "other_optical_frequencies_cm-1": [60, 73, 106, 110, 114, 119, 138, 150, 162, 165, 170, 186, 213, 228, 236, 242, 244, 252, 268, 284, 284, 307, 317, 329, 331, 356, 363, 391, 401, 406, 423, 436, 442, 443, 530, 531, 555, 595, 651, 656, 660, 754], "highest_polar_longitudinal_frequency_cm-1": 766}, "structure": {"cell": {"a": 5.334, "b": 9.83, "c": 7.305, "beta": 109.8}, "sites": [["Ca", "4e", 0.0297, 0.0199, 0.2552], ["Al", "4e", 0.3952, 0.247, 0.5996], ["F", "4e", 0.1182, 0.1265, 0.5562], ["F", "4e", 0.1518, 0.1184, 0.0089], ["F", "4e", 0.3418, 0.6383, 0.3616], ["F", "4e", 0.3634, 0.212, 0.341], ["F", "4e", 0.3879, 0.6092, 0.8159]], "relaxed_in": "r²SCAN", "starting_structure": "a calculated one from the Materials Project"}, "ground_state": {"method": "r²SCAN", "program": "dft", "energy_above_hull_meV_per_atom": 7, "magnetic_order": "none"}, "notes_on_the_results": {"notes": ["Of the 4.02 that the ions add to the mean permittivity, 0.73 comes from the vibration at 337 cm⁻¹ (kinetic energy 60% F, 30% Al and 10% Ca), 0.45 from that at 60 cm⁻¹ (95% F) and 0.39 from that at 253 cm⁻¹ (50% Ca and 46% F). The polar vibrations' mean frequency, weighted by what each adds and taken over inverse squares, is 149 cm⁻¹.", "The lowest optical vibration's kinetic energy is 96% F, and the highest one's 56% Al and 44% F.", "The structure's symmetry forbids piezoelectricity."]}, "run_times": {"this_property": ["r²SCAN DFPT Γ-point phonons, permittivity and Born charges with their ground state (28 atoms, 36 k-points, further k-points of its own for the field's response): 82 s on 16 vCPUs (AMD EPYC)."]}}